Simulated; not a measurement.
{"material": "amorphous La₀.₆Ta₀.₄O₁.₁₆N₀.₅ on 4H-SiC", "family": "amorphous insulators on GaN and silicon carbide", "design": {"channel": "4H-SiC", "host": "La", "guest": "Ta", "share": 0.4, "nitrogen": 0.3}, "what": "one cell of amorphous La₀.₆Ta₀.₄O₁.₁₆N₀.₅", "formula": "La21Ta14N17O41", "method": "Quenched from the melt with the learned potential PET-MAD, which also gave the vibrations, and relaxed with its cell in r²SCAN (our DFT code). The gap with vibrations is from one snapshot, so its difference from the gap at rest is noisy. A gap is at Γ. It passes over one filled level for every 20 anions, and up to as many empty ones that are spread over fewer than ten atoms. The optical permittivity is from r²SCAN in VASP.", "check_against_measurements": {"summary": "Barriers for holes were compared with 18 photoemission values from three groups, mostly of simple oxides on GaN. A change of insulator within one group's values was 0.63 eV off, against 1.03 eV for predicting no change, but among the metal oxides alone it was hardly better than predicting no change. Barriers for electrons failed the same check (1.6 eV off, no better than no change), and oxynitrides, the interface's own dipole and the other properties are unchecked.", "properties": {"barrier for holes": {"bar": "missed, with an error in a change of 0.63 eV, where 0.5 was allowed and predicting no change gives 1.03", "least_change_taken_as_resolved": "0.65 eV"}}, "failed": {"barrier for electrons": "an error in a change of 1.63 eV, against a bar of 0.50 and 1.60 for predicting no change"}}, "known_limit": "Against 12 measured cases on GaN and SiC, ten of this method's conduction edges were within about 0.8 eV, as often high as low. MgO's was about 3 eV too low, and that of an oxide of Al and Ti 1.5 eV too high. So a change in the barrier for electrons between insulators was no better than predicting none.", "caveats": ["By our own rule, a cell is partly crystallised if its cations' strongest Bragg peak is over half a perfect crystal's. Glassy ones have 0.15 to 0.4 of it, and some lie between.", "The hybrid's gaps of these glasses can miss those of real films by about 2 eV either way. Silica's is 9.9 eV against a measured 8.9 (Afanas'ev and Stesmans, 2000), and MgO's barriers on GaN are 2.3 eV for holes and 0.1 for electrons, against a measured 1.2 and 2.8 (Supardan and colleagues, 2019)."], "quench_ps": 13.8, "partly_crystallised": false, "density_g_cm3": 7.056, "optical_permittivity_zz": 4.814, "gap_ev": {"r2scan": 3.231, "hse06": 3.987, "dielectric_dependent_pbe0": 4.417, "dielectric_dependent_pbe0_with_vibrations": 4.263}, "cations": {"La": {"anions_around": 6.905, "median_bond_angstrom": 2.525}, "Ta": {"anions_around": 5.0, "median_bond_angstrom": 1.963}}, "largest_force_left_ev_angstrom": 0.048, "structure_from_learned_potential": {"lattice_angstrom": [[11.393, 0.0, 0.0], [0.0, 11.393, 0.0], [0.0, 0.0, 11.393]], "sites_fractional": [["O", 0.7281, 0.6224, 0.5163], ["N", 0.4951, 0.0231, 0.2076], ["Ta", 0.9557, 0.6934, 0.2815], ["Ta", 0.7054, 0.3068, 0.558], ["La", 0.6393, 0.5289, 0.2971], ["La", 0.2866, 0.6181, 0.368], ["Ta", 0.824, 0.9402, 0.2418], ["N", 0.7968, 0.0633, 0.1271], ["La", 0.2795, 0.3151, 0.3294], ["O", 0.0148, 0.9305, 0.9523], ["O", 0.4493, 0.2453, 0.2271], ["Ta", 0.5417, 0.5382, 0.5735], ["La", 0.1444, 0.7712, 0.0605], ["La", 0.2646, 0.3116, 0.6728], ["O", 0.5904, 0.4074, 0.4684], ["N", 0.9192, 0.9525, 0.6217], ["N", 0.9397, 0.6507, 0.6777], ["La", 0.734, 0.0446, 0.7266], ["N", 0.499, 0.6521, 0.4538], ["Ta", 0.9079, 0.054, 0.9813], ["La", 0.5286, 0.1395, 0.3908], ["O", 0.8371, 0.1918, 0.6089], ["O", 0.3115, 0.7513, 0.9408], ["O", 0.2415, 0.9854, 0.0962], ["O", 0.6133, 0.2653, 0.9221], ["O", 0.3199, 0.739, 0.1896], ["O", 0.7163, 0.8397, 0.7023], ["La", 0.3128, 0.9676, 0.8536], ["N", 0.9566, 0.8427, 0.1949], ["N", 0.5968, 0.2159, 0.6545], ["O", 0.517, 0.6602, 0.6906], ["N", 0.8658, 0.0198, 0.3807], ["O", 0.3586, 0.2222, 0.4967], ["O", 0.1077, 0.2309, 0.8265], ["Ta", 0.8295, 0.5319, 0.6154], ["La", 0.7611, 0.4505, 0.9291], ["La", 0.0958, 0.0659, 0.2433], ["La", 0.3486, 0.5696, 0.8092], ["N", 0.8722, 0.1581, 0.8526], ["N", 0.3008, 0.804, 0.4935], ["O", 0.7572, 0.6482, 0.8962], ["Ta", 0.5069, 0.2101, 0.8011], ["O", 0.1817, 0.447, 0.8251], ["La", 0.5937, 0.7699, 0.8504], ["Ta", 0.9582, 0.0699, 0.5181], ["O", 0.4124, 0.3491, 0.8292], ["O", 0.1011, 0.6348, 0.2387], ["O", 0.5501, 0.0436, 0.8323], ["O", 0.3563, 0.1391, 0.7361], ["N", 0.0346, 0.6423, 0.9196], ["O", 0.3961, 0.4737, 0.6133], ["Ta", 0.3559, 0.1004, 0.1507], ["La", 0.6041, 0.0331, 0.0291], ["O", 0.1881, 0.9483, 0.701], ["O", 0.2329, 0.241, 0.1358], ["N", 0.935, 0.4168, 0.7636], ["O", 0.099, 0.0024, 0.4578], ["N", 0.0596, 0.2234, 0.5871], ["O", 0.8356, 0.5896, 0.2526], ["O", 0.1563, 0.4407, 0.4674], ["O", 0.3277, 0.5318, 0.041], ["La", 0.8896, 0.7851, 0.8423], ["O", 0.5131, 0.8333, 0.0329], ["O", 0.7093, 0.2314, 0.4047], ["La", 0.2889, 0.0304, 0.5428], ["Ta", 0.0572, 0.561, 0.7801], ["N", 0.6907, 0.4526, 0.6749], ["O", 0.4227, 0.8641, 0.7183], ["O", 0.7731, 0.9492, 0.9201], ["O", 0.5382, 0.6495, 0.1783], ["O", 0.1832, 0.6459, 0.7016], ["Ta", 0.9686, 0.2521, 0.7441], ["N", 0.8656, 0.4137, 0.4984], ["La", 0.4697, 0.3675, 0.063], ["N", 0.5288, 0.9234, 0.4845], ["Ta", 0.4202, 0.6731, 0.0605], ["O", 0.7067, 0.8366, 0.2915], ["O", 0.9554, 0.7397, 0.4371], ["O", 0.9104, 0.3807, 0.0514], ["O", 0.4177, 0.1444, 0.9976], ["La", 0.1052, 0.3412, 0.007], ["La", 0.7639, 0.8243, 0.5108], ["Ta", 0.4512, 0.7955, 0.5652], ["La", 0.4949, 0.8337, 0.2795], ["N", 0.0221, 0.2582, 0.3287], ["La", 0.8364, 0.2754, 0.2031], ["O", 0.2818, 0.0895, 0.3144], ["O", 0.0035, 0.1576, 0.0755], ["O", 0.6665, 0.3983, 0.1373], ["O", 0.5169, 0.5964, 0.9388], ["La", 0.0993, 0.8023, 0.5941], ["O", 0.3876, 0.4757, 0.288], ["Ta", 0.021, 0.3443, 0.4688]]}, "structure_after_r2scan": {"lattice_angstrom": [[11.806, -0.011, -0.066], [-0.011, 11.564, 0.417], [-0.066, 0.417, 10.95]], "sites_fractional": [["O", 0.7224, 0.6027, 0.5458], ["N", 0.4952, 0.0327, 0.2115], ["Ta", 0.951, 0.7085, 0.288], ["Ta", 0.7071, 0.3069, 0.5461], ["La", 0.6643, 0.5043, 0.2722], ["La", 0.2692, 0.6313, 0.4219], ["Ta", 0.8251, 0.9543, 0.248], ["N", 0.7915, 0.0654, 0.1174], ["La", 0.2748, 0.3371, 0.2942], ["O", 0.0124, 0.9225, 0.9444], ["O", 0.435, 0.257, 0.2064], ["Ta", 0.5431, 0.5622, 0.5726], ["La", 0.1482, 0.7806, 0.0661], ["La", 0.2715, 0.3364, 0.6585], ["O", 0.5935, 0.4348, 0.4768], ["N", 0.9012, 0.9477, 0.6167], ["N", 0.9259, 0.649, 0.6857], ["La", 0.73, 0.0336, 0.7212], ["N", 0.5158, 0.7086, 0.4812], ["Ta", 0.9103, 0.0425, 0.9744], ["La", 0.5189, 0.1564, 0.387], ["O", 0.8241, 0.1821, 0.5751], ["O", 0.3053, 0.6995, 0.9858], ["O", 0.2604, 0.9734, 0.0922], ["O", 0.6136, 0.2427, 0.8972], ["O", 0.3199, 0.7267, 0.2163], ["O", 0.7013, 0.8257, 0.7256], ["La", 0.3436, 0.966, 0.8624], ["N", 0.9514, 0.8601, 0.1974], ["N", 0.5933, 0.2083, 0.6202], ["O", 0.5497, 0.5903, 0.7365], ["N", 0.8856, 0.0632, 0.3525], ["O", 0.3503, 0.252, 0.4809], ["O", 0.1195, 0.2362, 0.827], ["Ta", 0.851, 0.5094, 0.6146], ["La", 0.7724, 0.4278, 0.9172], ["La", 0.1016, 0.0687, 0.2433], ["La", 0.3436, 0.5944, 0.8073], ["N", 0.8827, 0.1501, 0.8349], ["N", 0.2882, 0.8204, 0.5059], ["O", 0.7557, 0.6267, 0.9299], ["Ta", 0.5061, 0.2033, 0.7685], ["O", 0.1924, 0.4594, 0.8194], ["La", 0.5886, 0.7306, 0.8968], ["Ta", 0.9469, 0.0755, 0.5159], ["O", 0.4279, 0.3494, 0.7946], ["O", 0.0941, 0.6537, 0.2525], ["O", 0.5413, 0.0395, 0.8145], ["O", 0.3551, 0.1464, 0.7243], ["N", 0.0535, 0.6553, 0.9091], ["O", 0.384, 0.5187, 0.5857], ["Ta", 0.3558, 0.099, 0.147], ["La", 0.6069, 0.0448, 0.0233], ["O", 0.2088, 0.945, 0.7202], ["O", 0.2204, 0.2165, 0.1249], ["N", 0.9632, 0.4181, 0.7517], ["O", 0.0909, 0.0101, 0.4693], ["N", 0.0492, 0.2195, 0.5797], ["O", 0.8267, 0.6189, 0.2524], ["O", 0.1645, 0.4372, 0.467], ["O", 0.2901, 0.4607, 0.0858], ["La", 0.8798, 0.7676, 0.8609], ["O", 0.5288, 0.8632, 0.0317], ["O", 0.6988, 0.2767, 0.3686], ["La", 0.2793, 0.0573, 0.5371], ["Ta", 0.0608, 0.5698, 0.7709], ["N", 0.7393, 0.4028, 0.6827], ["O", 0.4222, 0.8016, 0.754], ["O", 0.7796, 0.946, 0.9211], ["O", 0.5345, 0.6384, 0.1782], ["O", 0.1715, 0.643, 0.6624], ["Ta", 0.9867, 0.2523, 0.7424], ["N", 0.885, 0.4301, 0.4699], ["La", 0.4831, 0.3501, 0.0177], ["N", 0.4808, 0.9765, 0.519], ["Ta", 0.3793, 0.5981, 0.1259], ["O", 0.7047, 0.8671, 0.3192], ["O", 0.9503, 0.7474, 0.4478], ["O", 0.9196, 0.3718, 0.0418], ["O", 0.4137, 0.1429, 0.9843], ["La", 0.1128, 0.3469, 0.007], ["La", 0.7611, 0.7935, 0.5351], ["Ta", 0.4353, 0.8263, 0.5742], ["La", 0.4991, 0.8289, 0.2534], ["N", 0.0422, 0.2787, 0.3077], ["La", 0.8476, 0.2554, 0.2044], ["O", 0.287, 0.0923, 0.3168], ["O", 0.9983, 0.1416, 0.0744], ["O", 0.6741, 0.3873, 0.1103], ["O", 0.4725, 0.5535, 0.9792], ["La", 0.0942, 0.8298, 0.6105], ["O", 0.3716, 0.5154, 0.2925], ["Ta", 0.0295, 0.3499, 0.4536]]}, "run_times": ["r²SCAN and HSE06 on the channel's crystal in our DFT code (8 atoms): 8 s on 16 vCPUs (Intel Xeon).", "melt, quench and vibrations of the glass with PET-MAD, 6 runs (93 atoms): 673 to 1,514 s each on 4 vCPUs (AMD EPYC, Intel Xeon).", "r²SCAN relaxation of the glass in our DFT code, 6 runs (93 atoms): 233 to 948 s each on 16 vCPUs (Intel Xeon).", "levels of the glass in our DFT code, once with HSE06 and twice with dielectric-dependent PBE0, 6 runs (93 atoms): 423 to 927 s each on 16 vCPUs (Intel Xeon).", "melt and quench of the insulator on the channel with PET-MAD, 10 runs (271 atoms): 993 to 2,870 s each on 16 vCPUs (AMD EPYC).", "r²SCAN relaxation of the stack in our DFT code, 10 runs (367 atoms): 257 to 875 s each on 16 vCPUs (Intel Xeon)."]}